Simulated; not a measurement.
{"formula": "Y2Si(PO4)2(P2O7)", "space_group": "P2_12_12", "property": "electric field gradients and quadrupole couplings", "method": {"name": "r²SCAN", "program": "dft", "known_error": "In our tests on 74 crystals, 83 quadrupole couplings of various elements lay typically 10% from the measured ones, and within 25% four times in five, though small ones can be far off."}, "notes": ["The gradients are for atoms at rest. Vzz is the tensor's principal value of largest size. A coupling is the size of eQVzz/h, for the isotope's tabulated quadrupole moment Q (Stone, IAEA, INDC(NDS)-0833, 2021). A site's number counts its element's sites in the structure's order.", "The remaining notes are on the crystal's structure and ground state.", "A crystal with this formula and space group has been made, but this one began from another, predicted structure, and needn't have the same arrangement of atoms.", "The gap in r²SCAN is typically 20 to 30% too narrow, by our tests."], "values": {"sites": {"Y": {"Vzz_1e21_V_per_m2": 3.93, "asymmetry": 0.62}, "Si": {"Vzz_1e21_V_per_m2": -0.9, "asymmetry": 0.6}, "P1": {"Vzz_1e21_V_per_m2": 4.3, "asymmetry": 0.7}, "P2": {"Vzz_1e21_V_per_m2": -6.04, "asymmetry": 0.78}, "O1": {"Vzz_1e21_V_per_m2": 14.6, "asymmetry": 0.19, "Vzz_axis": "at 16° to its shortest bond (to P)", "isotope": "17O", "quadrupole_coupling_size_MHz": 9.01, "highest_NQR_line_MHz": 2.68}, "O2": {"Vzz_1e21_V_per_m2": 8.48, "asymmetry": 0.09, "Vzz_axis": "towards a neighbouring P", "isotope": "17O", "quadrupole_coupling_size_MHz": 5.25, "highest_NQR_line_MHz": 1.57}, "O3": {"Vzz_1e21_V_per_m2": 11.6, "asymmetry": 0.23, "Vzz_axis": "at 19° to its shortest bond (to P)", "isotope": "17O", "quadrupole_coupling_size_MHz": 7.16, "highest_NQR_line_MHz": 2.13}, "O4": {"Vzz_1e21_V_per_m2": 8.44, "asymmetry": 0.16, "Vzz_axis": "towards a neighbouring P", "isotope": "17O", "quadrupole_coupling_size_MHz": 5.23, "highest_NQR_line_MHz": 1.56}, "O5": {"Vzz_1e21_V_per_m2": 8.62, "asymmetry": 0.07, "Vzz_axis": "towards a neighbouring P", "isotope": "17O", "quadrupole_coupling_size_MHz": 5.34, "highest_NQR_line_MHz": 1.6}, "O6": {"Vzz_1e21_V_per_m2": 8.85, "asymmetry": 0.07, "Vzz_axis": "towards a neighbouring P", "isotope": "17O", "quadrupole_coupling_size_MHz": 5.48, "highest_NQR_line_MHz": 1.64}, "O7": {"Vzz_1e21_V_per_m2": 11.9, "asymmetry": 0.22, "Vzz_axis": "at 16° to its shortest bond (to P)", "isotope": "17O", "quadrupole_coupling_size_MHz": 7.36, "highest_NQR_line_MHz": 2.19}, "O8": {"Vzz_1e21_V_per_m2": 8.44, "asymmetry": 0.15, "Vzz_axis": "towards a neighbouring P", "isotope": "17O", "quadrupole_coupling_size_MHz": 5.23, "highest_NQR_line_MHz": 1.56}}}, "structure": {"cell": {"a": 7.007, "b": 16.355, "c": 5.46}, "sites": [["Y", "4c", 0.0938, 0.2837, 0.1324], ["Si", "2a", 0, 0, 0.5374], ["P", "4c", 0.088, 0.1692, 0.686], ["P", "4c", 0.1349, 0.4273, 0.6508], ["O", "2b", 0, 0.5, 0.5705], ["O", "4c", 0.0773, 0.7922, 0.8308], ["O", "4c", 0.0718, 0.0726, 0.7177], ["O", "4c", 0.0931, 0.3982, 0.9035], ["O", "4c", 0.087, 0.1856, 0.4152], ["O", "4c", 0.1225, 0.3655, 0.4514], ["O", "4c", 0.1645, 0.97, 0.3504], ["O", "4c", 0.2354, 0.6986, 0.1749]], "relaxed_in": "r²SCAN", "starting_structure": "a calculated one from the Open Quantum Materials Database"}, "ground_state": {"method": "r²SCAN", "program": "dft", "energy_above_hull_meV_per_atom": 11, "magnetic_order": "none"}, "notes_on_the_results": {"notes": ["By Löwdin's projections, O1's p orbital along the axis of Vzz holds 1.48 electrons, and the two across it 1.83 each on average; O3's p orbital along the axis of Vzz holds 1.52 electrons, and the two across it 1.81 each on average; O7's p orbital along the axis of Vzz holds 1.53 electrons, and the two across it 1.81 each on average. These counts move charge from anions to cations, so they compare only between sites with like neighbours, and to about 0.03 electron. In our tests such counts followed large changes of a gradient, but not always those of about 10%."]}, "run_times": {"this_property": ["r²SCAN single point with electric field gradients (44 atoms, 72 k-points): 25 s on 16 vCPUs (AMD EPYC).", "r²SCAN single point (44 atoms, 72 k-points): 46 s on 16 vCPUs (AMD EPYC).", "Together these used 19 vCPU-minutes."]}}